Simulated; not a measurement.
{"formula": "YFe2", "space_group": "Fd-3m", "property": "surface energy and work function", "of": {"face": "(1 1 0)", "termination": "half a plane of Fe, with YFe at 1.30 Å beneath it as cut"}, "method": {"name": "r²SCAN on a slab", "program": "dft", "known_error": "In our r²SCAN tests on four faces of Fe and Ni, work functions were 0.25 to 1.0 eV too low, and Fe's mean surface energy matched measurement; other magnets' are untested."}, "notes": ["The slab was started in the crystal's magnetic order, and no other was tried at the face.", "The surface stress is rough: in our test on one face of a metal, it went from 0.8 to 1.9 N/m with the mesh and the thickness.", "The moments are sizes, for each element's outermost atoms, however deep those lie. Each is within a sphere whose radius is about 0.4 of its atom's shortest bond, so a change in that bond at the face changes the value by that alone.", "The cut leaves half of one plane on each side, and a face that ends in a whole plane can have very different values.", "The cut breaks 36.5 Y–Fe (3.05 Å), 15.7 Fe–Fe (2.60 Å) and 5.2 Y–Y (3.19 Å) bonds per nm², for the two new faces together.", "The slab is bare and stoichiometric. A learned potential (PET-OMat) chose its cut and starting positions, from which r²SCAN relaxed it. A reconstruction may have been missed, and no other thickness was tried.", "The remaining notes are on the crystal's structure and ground state.", "r²SCAN puts the magnetic metals Cr, Fe and Co too low in energy beside many of their compounds, so one that has been made can seem unstable, most of all where that element is among its competing phases.", "r²SCAN can give a metal moments that are too large, or that the real one lacks, and can choose the wrong order."], "structure": {"origin_choice": 2, "cell": {"a": 7.36}, "sites": [["Y", "8a", 0.125, 0.125, 0.125], ["Fe", "16d", 0.5, 0.5, 0.5]], "relaxed_in": "r²SCAN", "starting_structure": "a calculated one from the Materials Project", "slab": {"atoms": 48, "thickness_A": 10.4, "surface_cell": {"a": 7.36, "b": 10.41, "gamma": 90.0}}}, "values": {"surface_energy_J_per_m2": 1.55, "work_function_eV": 3.56, "tensile_surface_stress_averaged_over_directions_N_per_m": 0.8, "outer_atoms_move_out_from_slab_middle_A": {"Fe": -0.25}, "moment_within_spheres_of_topmost_atoms_μB": {"Fe": 2.84, "Y": 0.42}, "their_moment_within_spheres_in_the_crystal_μB": {"Fe": 2.58, "Y": 0.56}}, "ground_state": {"method": "r²SCAN", "program": "dft", "energy_above_hull_meV_per_atom": 56, "magnetic_order": "ferrimagnetic"}, "notes_on_the_results": {"notes": ["Another cut of this face gives 1.62 J/m², as the mean of its two sides."]}, "run_times": {"this_property": ["The learned potential PET-OMat, first guess at the structure, which DFT may not use (6 atoms): 11 s on 4 vCPUs (Intel Xeon).", "The learned potential PET-OMat, screening and relaxations of candidate slabs, 3 runs (at most 96 atoms): from 30 s (1 face) to 2.4 min (7 faces) on 16 vCPUs (AMD EPYC), summing to 3.5 min.", "r²SCAN relaxation in a fixed cell, 7 runs (spin-polarised, cell with vacuum): from 26 s (18 atoms, 49 k-points, 4 steps) to 3.3 min (48 atoms, 20 k-points, 6 steps) on 16 vCPUs (AMD EPYC), summing to 11 min.", "r²SCAN single point, 11 runs (spin-polarised): from 36 s (18 atoms, 121 k-points, cell with vacuum) to 3.2 min (48 atoms, 48 k-points, cell with vacuum) on 16 vCPUs (AMD EPYC), summing to 18 min.", "r²SCAN single point, 3 runs (6 atoms, spin-polarised): from 89 s (1,936 k-points) to 3.3 min (2,200 k-points) on 4 vCPUs (AMD EPYC), summing to 6.5 min.", "Together these used 9.2 vCPU-hours.", "These runs were for 7 cuts of its faces together."]}}